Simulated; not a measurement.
{"formula": "La4AsP3", "space_group": "Cmmm", "property": "Bader charges", "method": {"name": "r²SCAN+rVV10, with Bader's analysis of the density", "program": "our DFT code", "known_error": "In our tests on over 100 crystals, our DFT code's and VASP's mean charges of an element differed by 0.01 e in the median, and by about 0.3 e at most, in perchlorates, where our DFT code's match a calculation with all the electrons."}, "notes": ["A Bader charge is not an oxidation state: in a salt it's usually smaller, and in an alloy it also counts how the atoms share the space.", "Our own script averages the atoms' charges, and gives any maximum of the density on a bond between two like atoms of a non-metal or metalloid to those atoms.", "Electrons between the atoms, as in an electride, count as an atom's unless the density has a maximum there."], "caution": "The crystal's structure or ground state is in some doubt; see the notes after the results.", "structure": {"cell": {"a": 8.602, "b": 12.162, "c": 4.3}, "sites": [["La", "4g", 0.2466, 0, 0], ["La", "4j", 0, 0.2483, 0.5], ["As", "2c", 0.5, 0, 0.5], ["P", "2d", 0, 0, 0.5], ["P", "4e", 0.25, 0.25, 0]], "relaxed_in": "r²SCAN+rVV10", "starting_structure": "a calculated one from the Alexandria database"}, "values": {"mean_charges_e": {"La": 1.71, "As": -1.66, "P": -1.72}, "mean_basin_volumes_Å3": {"La": 22.5, "As": 34.8, "P": 33.3}}, "ground_state": {"method": "r²SCAN+rVV10", "program": "our DFT code", "energy_above_hull_meV_per_atom": 3, "magnetic_order": "none"}, "notes_on_the_results": {"notes": ["The remaining notes are on the crystal's structure and ground state.", "The ground state's bands, in r²SCAN+rVV10, touch or overlap only slightly, and that functional can close a real gap."]}, "run_times": {"this_property": ["Our DFT code, r²SCAN+rVV10 single point with Bader charges (8 atoms, 384 k-points): 28 s on 4 vCPUs (AMD EPYC)."]}}